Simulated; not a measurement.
{"formula": "Ca2MnTe3", "space_group": "Cmcm", "property": "altermagnetism and spin splitting", "method": {"name": "r²SCAN+rVV10", "program": "dft", "known_error": "Its classing of a given order agreed with a second analysis for all 137 antiferromagnets in our tests, so it is as sure as the calculated order and structure."}, "notes": ["In the calculated order, spins are opposed in all of the Mn–Mn pairs at 4.33 Å and in none at 5.96 Å. The real crystal's pattern can be another.", "The values leave out spin–orbit coupling.", "The remaining notes are on the crystal's structure and ground state.", "Without a U, the gap in r²SCAN+rVV10 of a compound with moments on an open d shell can be several times too narrow.", "With spin–orbit coupling a gap in r²SCAN+rVV10 is usually too narrow, so it needn't be nearer the real one than the gap without.", "r²SCAN+rVV10 can choose the wrong magnetic order, or give one to a crystal that really has none."], "caution": "The crystal's structure or ground state is in some doubt; see the notes after the results.", "structure": {"cell": {"a": 4.328, "b": 14.289, "c": 11.849}, "sites": [["Ca", "4a", 0, 0, 0], ["Ca", "4c", 0, 0.2351, 0.25], ["Mn", "4c", 0, 0.5241, 0.25], ["Te", "4c", 0, 0.9079, 0.25], ["Te", "8f", 0, 0.3545, 0.5767]], "relaxed_in": "r²SCAN+rVV10", "starting_structure": "a calculated one from the Open Quantum Materials Database"}, "values": {"is_altermagnet": false, "largest_spin_moment_within_a_sphere_μB": 4.24}, "ground_state": {"method": "r²SCAN+rVV10", "program": "dft", "energy_above_hull_meV_per_atom": 83, "magnetic_order": "antiferromagnetic"}, "notes_on_the_results": {"notes": ["It isn't an altermagnet, since a translation takes one spin's atoms to the other's, which makes the two spins' bands the same at every k-point. None of the orders that were searched is one.", "The remaining notes are on the crystal's structure and ground state.", "The ground state's band edges weren't searched for again with spin–orbit coupling, so its gap with that may be too wide."]}}